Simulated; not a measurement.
{"formula": "ScTiAl6", "space_group": "P-6m2", "property": "electric field gradients and quadrupole couplings", "method": {"name": "r²SCAN", "program": "dft", "known_error": "In our tests on 74 crystals, 83 quadrupole couplings of various elements lay typically 10% from the measured ones, and within 25% four times in five, though small ones can be far off."}, "notes": ["The gradients are for atoms at rest. Vzz is the tensor's principal value of largest size. A coupling is the size of eQVzz/h, for the isotope's tabulated quadrupole moment Q (Stone, IAEA, INDC(NDS)-0833, 2021). A site's number counts its element's sites in the structure's order."], "caution": "Some of these results are doubtful; see the notes after them.", "values": {"sites": {"Sc": {"Vzz_1e21_V_per_m2": 2.1, "asymmetry": 0.0, "isotope": "45Sc", "quadrupole_coupling_size_MHz": 11.2, "highest_NQR_line_MHz": 2.4}, "Ti": {"Vzz_1e21_V_per_m2": -1.0, "asymmetry": 0.0, "isotope": "49Ti", "quadrupole_coupling_size_MHz": 5.96, "highest_NQR_line_MHz": 1.28}, "Al1": {"Vzz_1e21_V_per_m2": -0.9, "asymmetry": 0.6, "Vzz_axis": "at right angles to c (towards a neighbouring Sc)", "isotope": "27Al", "quadrupole_coupling_size_MHz": 3.21, "highest_NQR_line_MHz": 0.905}, "Al2": {"Vzz_1e21_V_per_m2": -1.03, "asymmetry": 0.77, "Vzz_axis": "at right angles to c (towards a neighbouring Ti)", "isotope": "27Al", "quadrupole_coupling_size_MHz": 3.64, "highest_NQR_line_MHz": 1.0}}}, "structure": {"cell": {"a": 5.672, "c": 4.688}, "sites": [["Sc", "1a", 0, 0, 0], ["Ti", "1d", "1/3", "2/3", 0.5], ["Al", "3j", 0.5003, 0.4997, 0], ["Al", "3k", 0.826, 0.174, 0.5]], "relaxed_in": "r²SCAN", "starting_structure": "a calculated one from the Open Quantum Materials Database"}, "ground_state": {"method": "r²SCAN", "program": "dft", "energy_above_hull_meV_per_atom": 80, "magnetic_order": "none"}, "notes_on_the_results": {"notes": ["By Löwdin's projections, Al1's p orbital along the axis of Vzz holds 0.80 electrons, and the two across it 0.73 each on average; Al2's p orbital along the axis of Vzz holds 0.79 electrons, and the two across it 0.72 each on average. These counts move charge from anions to cations, so they compare only between sites with like neighbours, and to about 0.03 electron. In our tests an imbalance of under 0.2 electron followed the gradient poorly.", "At Sc and Ti, a coarser mesh of k-points may change the gradient by up to a quarter, or by 0.04 × 10²¹ V/m² where it is small.", "The remaining notes are on the crystal's structure and ground state.", "Another structure of this formula, one from Alexandria in space group P4/mmm, lies 64 meV per atom below the crystal."]}, "run_times": {"this_property": ["r²SCAN single point with electric field gradients (8 atoms, 4,050 k-points): 11 s on 16 vCPUs (Intel Xeon).", "r²SCAN single point with electric field gradients (8 atoms, 1,694 k-points): 24 s on 4 vCPUs (Intel Xeon).", "r²SCAN single point (8 atoms, 891 k-points): 18 s on 4 vCPUs (Intel Xeon).", "Together these used 5.7 vCPU-minutes."]}}